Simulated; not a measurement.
{"formula": "Cu5Zn", "space_group": "C2/m", "property": "optical response and colour of a metal", "method": {"name": "r²SCAN", "program": "dft", "known_error": "In our tests on 21 metals, its reflectance near 633 nm missed the measured one by 4 percentage points in the median, but by 19 to 28 in copper, TiN and AuAl₂, and in an earlier test by 38 in VN."}, "notes": ["The spectrum is that of independent particles, without local fields or spin–orbit coupling. The free electrons' damping isn't calculated, but taken as 0.1 eV. The transitions between bands are smeared by 0.1 eV, and their lifetimes, which would smooth peaks and dips, are left out.", "A reflectance is a flat surface's at normal incidence, and the colour is that of its mirror reflection in daylight. They and ε are means over polarisations. The film is free-standing and has that mean ε, and the sunlight is AM1.5G. The sphere is far smaller than the wavelength, and a value for a range is a mean over photon energy.", "r²SCAN puts the filled d bands of Cu too high, so any transitions from them begin too low, in a true metal by some tenths of an eV.", "The lowest plasmon is taken as the first energy at which ε₁ rises through zero with an ε₂ under 2, or under 5 if that zero is sharp. The strongest peak of energy loss can lie far higher. Over 8 eV ε₁ often grazes zero, so the plasmon can be many eV wide, and another zero could have counted. Its energy hasn't been tested against measurement."], "structure": {"cell": {"a": 10.996, "b": 2.577, "c": 5.122, "beta": 103.41}, "sites": [["Cu", "2a", 0, 0, 0], ["Cu", "4i", 0.3325, 0, 0.1641], ["Cu", "4i", 0.3318, 0, 0.6681], ["Zn", "2c", 0, 0, 0.5]], "relaxed_in": "r²SCAN", "starting_structure": "a calculated one from the Alexandria database"}, "values": {"unscreened_plasma_energy_of_free_electrons_eV": 8.82, "least_unscreened_plasma_energy_over_polarisations_eV": 8.72, "polarisation_of_plasmon_and_onset": "none, as they are those of the mean ε", "lowest_plasmon_eV": 10.5, "interband_onset_eV": null, "reflectance_percent": {"450 nm": 57, "550 nm": 69, "633 nm": 83, "650 nm": 86}, "permittivity_at_633_nm": {"ε1": -13, "ε2": 4.9}, "interband_ε2": {"0.5 eV": 42, "0.75 eV": 11, "1 eV": 5.0, "1.25 eV": 2.8, "1.5 eV": 1.8, "2 eV": 4.3, "3 eV": 6.0, "5 eV": 6.7}, "plasmonic_quality_−ε1/ε2_at_633_nm": 2.6, "colour_CIELAB": {"L*": 87, "a*": 4, "b*": 12, "C*": 12}, "sunlight_absorbed_by_an_opaque_piece_percent": 17, "daylight_through_a_10_nm_film_percent": 45, "width_of_hyperbolic_range_eV": 0.0, "absorption_of_a_small_sphere_in_water_um2_per_um3": {"400 to 700 nm": 29, "700 to 1350 nm": 0.7}, "mean_interband_ε2_from_800_to_2500_nm": 8.8}, "ground_state": {"method": "r²SCAN", "program": "dft", "energy_above_hull_meV_per_atom": 12, "magnetic_order": "none"}, "notes_on_the_results": {"notes": ["The free electrons' plasma energy is 8.82 eV (8.9 at 4° from b, 8.9 at 43° from c and 8.7 at 30° from a). With the transitions between bands, the lowest plasmon lies at 10.50 eV, where the mean ε₁ rises through zero and ε₂, with the free electrons' part, is 1.7.", "Up to 8 eV, the mean ε₂ of the transitions between bands has a local peak of 7.7 at 3.8 eV. It is already over 1 at 0.3 eV, the lowest energy that is looked at, so no onset is given. A clear window, in which it stays under 1 just above the plasmon, is looked for only where the plasmon lies under 5 eV.", "At 633 nm, depending on the polarisation, the reflectance runs from 82 to 84%, a contrast of 3 points by the unrounded values.", "The absorption of a small sphere of it in water has no strong, clear peak between 0.5 and 5 eV, but rises to 78 μm² per μm³ by 5 eV. The sphere's plasmon needs ε₁ near −3.5 and a small ε₂.", "The remaining notes are on the crystal's structure and ground state.", "The crystal's relaxation began in space group P-1 with 6 atoms in the primitive cell, and ended within 0.03 Å of the higher symmetry of space group C2/m.", "Another structure of this formula, one from Alexandria in space group C2/m too but with its atoms arranged differently, lies 11 meV per atom below the crystal."]}, "run_times": {"this_property": ["r²SCAN single point with independent-particle optics (6 atoms, 910 k-points, 455-point k-mesh for the optics, 80 bands, k·p interpolation between the k-points): 72 s on 16 vCPUs (Intel Xeon)."]}}